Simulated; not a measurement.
{"formula": "Sr3PbBr8", "space_group": "C222", "property": "band gap", "method": {"name": "HSE06, without phonons or spin–orbit coupling, but for the values that name the coupling", "program": "dft", "known_error": "In our tests on ten halides of Tl or Pb, HSE06 without spin–orbit coupling missed the measured gap by 0.3 eV on average, either way."}, "notes": ["HSE06's band edges were sought on its k-mesh, at points where the ground state's bands lie at or near their edges, and where its own levels pointed to a narrower gap. So a place that symmetry doesn't fix is usually taken from those bands, and is only rough.", "The change that spin–orbit coupling makes to the gap is from HSE06 made self-consistent with it.", "In our tests on five halides of Tl or Pb, HSE06's gap with the coupling was 0.4 to 1.0 eV narrower than the measured one.", "Coordinates of k are in the reciprocal axes of the conventional cell."], "values": {"band_gap_eV": 4.89, "gap_type": "indirect", "valence_top_at": "near k = (0.46, 0, 0.5)", "conduction_bottom_at": "zone-boundary point k = (0.5, 0.5, 0)", "least_direct_gap_eV": 5.06, "least_direct_gap_at": "zone-boundary point k = (0, 0, 0.5)", "band_gap_with_spin_orbit_eV": 4.12, "least_direct_gap_with_spin_orbit_eV": 4.24}, "structure": {"cell": {"a": 8.249, "b": 13.02, "c": 8.828}, "sites": [["Sr", "2a", 0, 0, 0], ["Sr", "4k", 0.25, 0.25, 0.7492], ["Pb", "2d", 0, 0, 0.5], ["Br", "4g", 0, 0.2328, 0], ["Br", "4h", 0, 0.2327, 0.5], ["Br", "8l", 0.2522, 0.0161, 0.7495]], "relaxed_in": "r²SCAN+rVV10", "starting_structure": "a calculated one from the Alexandria database"}, "ground_state": {"method": "r²SCAN+rVV10", "program": "dft", "energy_above_hull_meV_per_atom": 78, "band_gap_eV": 4.39, "band_gap_with_spin_orbit_eV": 3.62, "magnetic_order": "none"}, "run_times": {"this_property": ["HSE06 single point with band energies, 2 runs (12 atoms): 23 s (8 k-points, bands at 4 k-points) and 36 s (3×3×3 k-mesh, bands at 7 k-points) on 16 vCPUs (Intel Xeon).", "HSE06+SOC single point with band energies (12 atoms, 8 k-points, bands at 4 k-points): 2.6 min on 16 vCPUs (Intel Xeon).", "Together these used 58 vCPU-minutes."]}}